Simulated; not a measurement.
{"formula": "CaAsO3", "space_group": "P-1", "property": "Seebeck coefficient against doping and temperature", "of": {"carriers": "electrons"}, "method": {"name": "Boltzmann equation at a constant relaxation time, on HSE06's bands with spin–orbit coupling, as our own script fitted them to its levels and r²SCAN's", "program": "The DFT code and BoltzTraP2 26.3.1", "known_error": "In our only tests with gaps over 1 eV in r²SCAN, on three oxides and TiCoSb, whose gaps reach 2.2 eV, it fell short of all 14 measured coefficients, typically by a third."}, "notes": ["BoltzTraP2 interpolated the bands from 340 k-points that symmetry leaves distinct, and misses further points near the edges by about 1 meV.", "Each mass is that of one parabolic band with as many electrons and the same conductivity or Seebeck coefficient.", "The values without an axis are for grains of all orientations side by side. In so low a symmetry the axes are the conductivity's principal ones, which are found anew at each doping and temperature.", "While one sign of carrier conducts, the coefficient depends on how the relaxation time changes with energy, and not on its length. The second set of values has scattering in proportion to the density of states, which in doped crystals missed measurements by more, nearly always falling short, and sometimes had the wrong sign.", "The highest power factor is sought among the dopings of 10¹⁷ to 10²¹ per cm³ that give the coefficient the carriers' own sign, and leave the Fermi level within 0.5 eV of the gap.", "Doping only moves the Fermi level in the static crystal's bands, which is crude at 10²¹ per cm³. Phonon drag and polarons are left out, and whether the crystal can be so doped or so heated isn't calculated.", "The remaining notes are on the crystal's structure and ground state.", "The gap in r²SCAN is typically 20 to 30% too narrow, by our tests."], "structure": {"cell": {"a": 6.812, "b": 6.866, "c": 6.742, "alpha": 94.02, "beta": 109.9, "gamma": 99.83}, "sites": [["Ca", "2i", 0.2476, 0.3464, 0.3092], ["Ca", "2i", 0.2501, 0.8794, 0.5956], ["As", "2i", 0.2764, 0.3659, 0.7922], ["As", "2i", 0.2823, 0.8298, 0.1296], ["O", "2i", 0.1176, 0.8189, 0.8787], ["O", "2i", 0.1187, 0.201, 0.5649], ["O", "2i", 0.1945, 0.6601, 0.2623], ["O", "2i", 0.3489, 0.0471, 0.2938], ["O", "2i", 0.3962, 0.5377, 0.6701], ["O", "2i", 0.4698, 0.1887, 0.8778]], "relaxed_in": "r²SCAN", "starting_structure": "a guess, made by putting other elements into another crystal's structure, and relaxing or resizing it with learned potentials"}, "values": {"net_doping_per_cm3": [1e+18, 1e+19, 1e+20, 1e+21], "seebeck_coefficient_microvolt_per_K": {"300 K": [-630, -432, -238, -79], "600 K": [-716, -518, -322, -140], "900 K": [-762, -564, -367, -176]}, "seebeck_coefficient_with_scattering_by_density_of_states_microvolt_per_K": {"300 K": [-580, -382, -190, -22], "600 K": [-668, -469, -273, -104], "900 K": [-730, -532, -335, -157]}, "seebeck_coefficient_by_axis_microvolt_per_K": {"best conducting": {"300 K": [-629, -431, -237, -81], "600 K": [-720, -521, -325, -145], "900 K": [-768, -569, -372, -182]}, "second": {"300 K": [-628, -430, -235, -70], "600 K": [-703, -505, -307, -122], "900 K": [-744, -546, -349, -162]}, "third": {"300 K": [-634, -436, -244, -89], "600 K": [-729, -531, -334, -150], "900 K": [-773, -575, -376, -175]}}, "conductivity_over_relaxation_time_1e18_per_ohm_m_s": {"300 K": [0.014, 0.14, 1.3, 9.9], "600 K": [0.01, 0.1, 0.98, 8.1], "900 K": [0.008, 0.08, 0.79, 7.0]}, "conductivity_over_relaxation_time_by_axis_1e18_per_ohm_m_s": {"best conducting": {"300 K": [0.022, 0.22, 2.2, 16], "600 K": [0.017, 0.17, 1.6, 13], "900 K": [0.014, 0.13, 1.3, 12]}, "second": {"300 K": [0.012, 0.12, 1.2, 8.5], "600 K": [0.0084, 0.084, 0.82, 6.4], "900 K": [0.0062, 0.062, 0.61, 5.2]}, "third": {"300 K": [0.0065, 0.065, 0.63, 5.1], "600 K": [0.0051, 0.051, 0.5, 4.3], "900 K": [0.0043, 0.043, 0.43, 3.8]}}, "fermi_level_above_the_conduction_band_bottom_eV": {"300 K": [-0.13, -0.07, 0.0, 0.1], "600 K": [-0.32, -0.2, -0.08, 0.07], "900 K": [-0.53, -0.35, -0.17, 0.03]}, "conductivity_mass_in_electron_masses": {"300 K": [2.1, 2.1, 2.1, 2.8], "600 K": [2.8, 2.8, 2.9, 3.5], "900 K": [3.5, 3.5, 3.6, 4.0]}, "seebeck_mass_in_electron_masses": {"300 K": [2.9, 2.9, 2.8, 2.7], "600 K": [2.8, 2.8, 2.8, 2.8], "900 K": [2.7, 2.7, 2.7, 2.6]}, "highest_power_factor_over_relaxation_time_1e10_W_per_m_K2_s": {"300 K": 8.7, "600 K": 16, "900 K": 22}, "doping_at_that_power_factor_per_cm3": {"300 K": 3e+20, "600 K": 6e+20, "900 K": 1e+21}, "seebeck_coefficient_at_that_power_factor_microvolt_per_K": {"300 K": -162, "600 K": -173, "900 K": -179}, "gap_of_these_bands_eV": 5.36}, "ground_state": {"method": "r²SCAN", "program": "dft", "energy_above_hull_meV_per_atom": 0, "magnetic_order": "none"}, "notes_on_the_results": {"notes": ["The bands are r²SCAN's, corrected by a fit to HSE06's own levels at 40 k-points. Near the edges the fit misses a point that is left out of it by about 4 meV, on average.", "The bands have a gap of 5.36 eV, against a gap of 4.41 eV in r²SCAN with spin–orbit coupling.", "Within 0.3 eV of their bottom, the conduction bands have minima at a point near k = (−0.18, 0.4, 0.02) (2 valleys). Here k is in the reciprocal axes of the conventional cell. Valleys with a barrier of under 15 meV between them count as one."]}, "run_times": {"this_property": ["r²SCAN+SOC single point with band energies, 7 runs (20 atoms, 36 k-points): from 21 s (bands at 10 k-points) to 90 s (bands at 76 k-points) on 16 vCPUs (AMD EPYC), summing to 6.1 min.", "Gaussian-process model of a hybrid's correction to the bands, 3 runs: 1 to 2 s each on 4 vCPUs (AMD EPYC), summing to 5 s.", "HSE06+SOC single point with band energies, 3 runs (20 atoms, 18 k-points, light settings): from 74 s (bands at 9 k-points) to 78 s (bands at 12 k-points) on 32 vCPUs (AMD EPYC), summing to 3.8 min.", "BoltzTraP2, band interpolation and Boltzmann transport (20 atoms, 8 bands, 340 irreducible k-points): 3 s on 4 vCPUs (AMD EPYC).", "BoltzTraP2, band interpolation and search for valleys (20 atoms, 8 bands, 340 irreducible k-points): 2 s on 4 vCPUs (AMD EPYC).", "Together these used 3.7 vCPU-hours."]}}